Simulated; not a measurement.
{"formula": "Sc3Zr2Si3", "space_group": "P6_3/mcm", "property": "orbital make-up of the electronic states", "method": {"name": "r²SCAN, with Löwdin's projections of the states", "program": "our DFT code", "known_error": "In our tests on 61 crystals, our DFT code and VASP agreed within 0.05 eV on a centre and 1 point on a share nine times in ten, but another choice of orbitals often changes a share by 10 to 60% of itself, and typically moves a centre by 0.1 eV, or by 0.3 for an early metal's d and 0.7 for a metal's p."}, "notes": ["Our DFT code projects the states on free atoms' orbitals, made orthogonal by Löwdin's method, and our own script averages over energy, so counts and shares are approximate.", "A shell's centre is the mean energy of the middle 80% of its filled states, over all its element's atoms, and its marks are the means around their 10% and 90% points. Its count includes its share of the bonds, so a formally empty shell has one too.", "Energies are from the Fermi level, and states are counted down to −17 eV. A shell may have gaps between its marks, so its centre is a mean and needn't be a level. Weight in a distant band can pull a mark far out, and the centre too.", "Densities of states are of both spins, and are converged to about 5%, except beside narrow peaks and in dips. Those at the Fermi level are averaged over about 0.1 eV, so beside a steep edge they take in its tail.", "The rest of the states lies in shells that aren't named, such as most elements' outer s, or in no orbital, as between the atoms. Most metals' empty p shells aren't projected on, so their neighbours' counts and shares take in part of that weight.", "The d shell of Sc is wide enough to take in part of the neighbours' states, so its weight in the filled states and at the Fermi level can be too high."], "structure": {"cell": {"a": 7.941, "c": 5.758}, "sites": [["Sc", "6g", 0.2445, 0, 0.25], ["Zr", "4d", "1/3", "2/3", 0], ["Si", "6g", 0.6055, 0, 0.25]], "relaxed_in": "r²SCAN", "starting_structure": "a calculated one, made by putting other elements into a structure from the Materials Project or the Crystallography Open Database and relaxing it with the learned potential PET-OMat"}, "values": {"filled_shells": {"Sc 3d": {"electrons_per_atom": 1.8, "centre_eV": -1.32, "lower_mark_eV": -4.8, "upper_mark_eV": -0.1}, "Zr 4d": {"electrons_per_atom": 3.2, "centre_eV": -1.98, "lower_mark_eV": -5.7, "upper_mark_eV": -0.2}, "Si 3p": {"electrons_per_atom": 3.2, "centre_eV": -2.44, "lower_mark_eV": -4.1, "upper_mark_eV": -1.0}}, "states_at_the_fermi_level_per_eV_per_atom": 0.84, "mean_states_per_eV_per_atom_in_ranges_from_the_fermi_level": {"−1.5 to 0 eV": 0.79, "−0.3 to 0 eV": 0.88, "0 to 0.3 eV": 0.7, "0 to 1.5 eV": 0.68}, "shares_at_the_fermi_level_percent": {"Sc 3d": 44, "Zr 4d": 42, "Si 3p": 7, "the rest": 6}, "states_at_the_fermi_level_per_eV_per_atom_of_its_element": {"Sc 3d": 0.99, "Zr 4d": 1.42, "Si 3p": 0.15}}, "ground_state": {"method": "r²SCAN", "program": "our DFT code", "energy_above_hull_meV_per_atom": 50, "magnetic_order": "none"}, "notes_on_the_results": {"notes": ["Within 1.5 eV of the Fermi level the density of states, per eV and atom and averaged over about 0.1 eV, is highest (1.13) at −1.15 eV. It stays above half of that from −1.68 to −0.98 eV, which reaches beyond those 1.5 eV. Within 1.5 eV of the Fermi level it is lowest (0.36) at −0.85 eV."]}, "run_times": {"this_property": ["Our DFT code, r²SCAN single point with density of states (16 atoms, 150 k-points, 1,200-point k-mesh for the density of states): 22 s on 16 vCPUs (AMD EPYC)."]}}